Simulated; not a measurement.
{"formula": "CsMgPdF5", "space_group": "Imma", "property": "effective masses", "method": {"name": "r²SCAN without spin–orbit coupling or phonons, as the bare bands' conductivity masses, averaged over each edge's carriers at 300 K", "program": "The DFT code and BoltzTraP2 26.3.1"}, "notes": ["A carrier's mass is the harmonic mean over directions.", "The distance to the next band is the least at one k-point, among the states within 0.1 eV of the edge.", "Values are capped at 50 mₑ. A heavier mass is only rough, and the interpolation's noise can make it far too light.", "Coordinates of k are in the reciprocal axes of the conventional cell.", "The remaining notes are on the crystal's structure and ground state.", "In our tests on compounds of Rh, Ir, Pd, Pt or Au with oxygen or a halogen, the gap in r²SCAN was typically 30 to 50% narrower than HSE06's, which may itself be too wide."], "caution": "Some of these results are doubtful; see the notes after them.", "structure": {"cell": {"a": 6.528, "b": 7.493, "c": 10.544}, "sites": [["Cs", "4e", 0, 0.25, 0.621], ["Mg", "4a", 0, 0, 0], ["Pd", "4c", 0.25, 0.25, 0.25], ["F", "4e", 0, 0.25, 0.9353], ["F", "16j", 0.2241, 0.0627, 0.1201]], "relaxed_in": "r²SCAN", "starting_structure": "a calculated one, made by putting other elements into a structure from the Materials Project or the Crystallography Open Database and relaxing it with the learned potential PET-OMat"}, "values": {"electron_mass_mₑ": 3.4, "electron_masses_by_direction_mₑ": {"along c": 1.8, "along b": 3.1, "along a": "over 50"}, "electron_density_of_states_mass_mₑ": 7.6, "effective_density_of_conduction_states_at_300_K_per_cm3": 5.2e+20, "conduction_bottom_at": "zone-boundary point k = (0, 0, 1)", "distance_to_the_next_conduction_band_eV": 0.19, "hole_mass_mₑ": 1.4, "hole_masses_by_direction_mₑ": {"along a": 0.5, "along c": 19, "along b": 26}, "hole_density_of_states_mass_mₑ": 4.0, "effective_density_of_valence_states_at_300_K_per_cm3": 2e+20, "valence_top_at": "Γ", "distance_to_the_next_valence_band_eV": 0.92}, "ground_state": {"method": "r²SCAN", "program": "dft", "energy_above_hull_meV_per_atom": 7, "magnetic_order": "none"}, "notes_on_the_results": {"notes": ["Electrons, whose edge lies at the zone-boundary point k = (0, 0, 1): 1.76 mₑ along c, 3.15 along b and 260 along a, with a harmonic mean of 3.37. Their density-of-states mass, with all bands and valleys, is 7.59 mₑ. At the edge's own wavevector, the next band lies 0.40 eV higher. Among the states within 0.1 eV of the edge, that vertical distance falls to about 0.19 eV.", "The gap of these bands, 1.26 eV, is well under HSE06's with spin–orbit coupling, 3.11, so their edges may be other states than the real ones, or have other shapes."], "on_the_method": {"known_error": "We have no test on bands as narrow as its electrons', whose masses depend strongly on the functional, and whose real carriers often hop as small polarons."}}, "run_times": {"this_property": ["r²SCAN single point with band energies, 5 runs (16 atoms, 45 k-points): from 5 s (bands at 48 k-points) to 56 s (bands at 320 k-points) on 16 vCPUs, summing to 2.2 min.", "BoltzTraP2, band interpolation and Boltzmann transport (16 atoms, 3 bands, 542 irreducible k-points): 5 s on 4 vCPUs (Intel Xeon).", "Together these used 36 vCPU-minutes."]}}